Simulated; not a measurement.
{"material": "Zr3As2", "space_group": "Pnma (62)", "method": "Plane-wave PAW DFT in our DFT code, on a perfect, fully ordered crystal, which may really be disordered, or stable only at another pressure or temperature. The main method, r²SCAN, relaxed it at 0 K within its space group, and searched its primitive cell for a lower electronic or magnetic state. Its Fermi surface is in r²SCAN, PBEsol, LAK (the meta-GGA of Lebeda, Aschebrock and Kümmel), HSE06 and r²SCAN with spin–orbit coupling, all from that structure and any moments, with no further search. Spin–orbit coupling is left out unless it's named. The interpolated bands were cut into sheets at a row of energies, for a thermal mean at 295 K, and Chambers's formula was summed over the electrons' semiclassical orbits on them, without magnetic breakdown. Except in any section on phonons, the scattering isn't calculated. Every state is assumed to have either the same mean free path λ or the same relaxation time, whose size then cancels from the weak-field Hall coefficient. In r²SCAN, PBEsol, LAK, HSE06 and r²SCAN with spin–orbit coupling the sheets are the program's coarser ones, since the run with the usual ones failed. The Hall tensors for assumed scattering in r²SCAN, PBEsol, LAK, HSE06 and r²SCAN with spin–orbit coupling, at 295 K, and any bands' parts of them, come instead from further runs, in which our own code summed the weak-field limit of Chambers's formula over the sheets' triangles, with no orbits. Those sheets were cut at the usual accuracy, though in LAK and r²SCAN with spin–orbit coupling without the program's optional refinement.", "definitions": "The Hall tensor R is that of E = (R B) × J, and is negative for electrons. Its mean is a third of its trace. The Hall density is 1/|eR|, from that mean, and counts the carriers only for a single round pocket. ρλ is the resistivity times an equal path, and its mean is that of the mean conductivity. The Hall mobility is the size of the mean R over the mean resistivity, so in an anisotropic metal it mixes directions. It's left out where the anisotropy is extreme, or puts it above the mobility for every choice of axes. The ballistic conductance is per area of the named plane. x lies along a, y in the plane of a and b, and z at right angles to both.", "tests": "Our tests, as shares of a Hall tensor's largest component (or of 0.5e-10 m³/C, if that is more), for assumed scattering: in the main method, finer meshes and sheets moved about 4,000 metals' tensors at 0 K by a median 0.3%, about one in 100 by over 10%, and the worst by 56%. Our own sum over the triangles stands in for the orbits where the usual sheets failed, where ρλ differs over tenfold between directions, or where the tensors at 0 and 295 K lie very far apart. In PBEsol, VASP with BoltzTraP2 repeated 131 cells of up to 8 atoms within a median 2.5% for equal paths and 5% for equal times, though a tenth were over about 20% off, and the worst 73%. The finer settings moved the mean transverse magnetoresistance at 100 T nm by a median 0.3% of itself and up to 20%, where it's over 0.001%. HSE06's k-mesh is twice as coarse as the others', and neither it nor the phonons' meshes were tested.", "lab_check": "Our Hall coefficients missed their lab check, which was fixed beforehand for equal paths. In 15 nonmagnetic compounds at room temperature, two of them silicides and none an aluminide, the main method's differed from the measured ones by a median 59%, with one sign wrong, and 5 of 14 elements' signs were wrong too. For equal times the compounds' differed by 57%, with no sign wrong. With the phonons' own scattering they differed by 39%, with no sign wrong, in the 14 that gave a value. Most of the measurements are of films or were read off figures, and three doubtful ones were left out. Other studies of three of our worst misses, which we looked for only afterwards, differ from those used by up to tenfold and lie nearer to ours, so these figures may overstate our errors up to twofold.", "series": ["The As–Zr system: Hall coefficients", "Crystals in Pnma with 4+4 As and 4+4+4 X in the primitive cell: Hall coefficients"], "doubts": ["Some of these results are doubtful; see the notes after them."], "with_the_phonons'_scattering": "Its phonons weren't calculated, so its stability is unchecked too.", "Hall_coefficient_at_295_K_for_assumed_scattering_1e-10_m3_C": {"r²SCAN": {"equal_mean_free_paths": {"field along a": 0.446, "field along b": -17.7, "field along c": 6.67, "mean": -3.53}, "equal_relaxation_times": {"field along a": -6.79, "field along b": -34.9, "field along c": 5.73, "mean": -12.0}}, "PBEsol": {"equal_mean_free_paths": {"field along a": 0.05, "field along b": -14.5, "field along c": 6.53, "mean": -2.65}, "equal_relaxation_times": {"field along a": -5.58, "field along b": -28.7, "field along c": 7.11, "mean": -9.04}}, "LAK": {"equal_mean_free_paths": {"field along a": 1.27, "field along b": -18.0, "field along c": 7.38, "mean": -3.1}, "equal_relaxation_times": {"field along a": -6.25, "field along b": -35.8, "field along c": 5.54, "mean": -12.2}}, "HSE06": {"equal_mean_free_paths": {"field along a": -0.209, "field along b": -19.5, "field along c": 5.31, "mean": -4.82}, "equal_relaxation_times": {"field along a": -6.94, "field along b": -38.4, "field along c": 5.37, "mean": -13.3}}, "r²SCAN with spin–orbit coupling": {"equal_mean_free_paths": {"field along a": 1.17, "field along b": -18.9, "field along c": 5.14, "mean": -4.21}, "equal_relaxation_times": {"field along a": -7.4, "field along b": -38.4, "field along c": 3.56, "mean": -14.1}}}, "its_mean_for_equal_paths": {"sign": "All 5 methods with a value have it negative, though they share that assumption.", "range_across_methods_1e-10_m3_C": 2.17, "as_percent_of_their_mean_size": 59.0}, "from_that_mean": {"r²SCAN": {"sign": "as of electrons", "Hall_density_1e22_per_cm3": 1.77, "Hall_density_per_atom": 0.358, "Hall_mobility_for_each_nm_of_path_cm2_V_s": 1.12}, "PBEsol": {"sign": "as of electrons", "Hall_density_1e22_per_cm3": 2.35, "Hall_density_per_atom": 0.476, "Hall_mobility_for_each_nm_of_path_cm2_V_s": 0.89}, "LAK": {"sign": "as of electrons", "Hall_density_1e22_per_cm3": 2.01, "Hall_density_per_atom": 0.407, "Hall_mobility_for_each_nm_of_path_cm2_V_s": 0.982}, "HSE06": {"sign": "as of electrons", "Hall_density_1e22_per_cm3": 1.3, "Hall_density_per_atom": 0.262, "Hall_mobility_for_each_nm_of_path_cm2_V_s": 1.49}, "r²SCAN with spin–orbit coupling": {"sign": "as of electrons", "Hall_density_1e22_per_cm3": 1.48, "Hall_density_per_atom": 0.3, "Hall_mobility_for_each_nm_of_path_cm2_V_s": 1.29}}, "by_band_in_r²SCAN_for_equal_paths": {"about": "The bands near the Fermi level, upwards in energy, but for those with next to no part. Two that a screw axis sticks together on a face of the zone count as one.", "bands": [{"percent_of_the_conductivity": 1.4, "part_of_the_mean_Hall_coefficient_1e-10_m3_C": 1.47}, {"percent_of_the_conductivity": 46.6, "part_of_the_mean_Hall_coefficient_1e-10_m3_C": 12.6}, {"percent_of_the_conductivity": 46.4, "part_of_the_mean_Hall_coefficient_1e-10_m3_C": -14.8}, {"percent_of_the_conductivity": 5.6, "part_of_the_mean_Hall_coefficient_1e-10_m3_C": -2.74}]}, "magnetoresistance": {"about": "The rise of the resistivity in a field, in % and to no finer than 0.001, for equal paths. It depends only on the field times the path. A mean is over fields and currents along x, y and z. These values have no lab check.", "transverse_mean": {"r²SCAN": {"100 T nm": 5.3, "1000 T nm": 110.0}, "PBEsol": {"100 T nm": 5.2, "1000 T nm": 100.0}, "LAK": {"100 T nm": 5.2, "1000 T nm": 100.0}, "HSE06": {"100 T nm": 5.1, "1000 T nm": 100.0}, "r²SCAN with spin–orbit coupling": {"100 T nm": 5.7, "1000 T nm": 110.0}}, "longitudinal_mean": {"r²SCAN": {"100 T nm": 2.4, "1000 T nm": 30.0}, "PBEsol": {"100 T nm": 2.3, "1000 T nm": 31.0}, "LAK": {"100 T nm": 2.3, "1000 T nm": 29.0}, "HSE06": {"100 T nm": 2.1, "1000 T nm": 27.0}, "r²SCAN with spin–orbit coupling": {"100 T nm": 2.1, "1000 T nm": 25.0}}, "in_r²SCAN_at_100_T_nm": {"field along x": {"current along x": 2.1, "current along y": 6.0, "current along z": 5.8}, "field along y": {"current along x": 4.5, "current along y": 3.1, "current along z": 4.2}, "field along z": {"current along x": 5.1, "current along y": 6.2, "current along z": 1.9}}}, "Fermi_surface": {"r²SCAN": {"rho_lambda_1e-16_ohm_m2": {"along a": 31.8, "along b": 39.1, "along c": 26.2, "mean": 31.5}, "mean_speed_1e5_m_s": 2.82, "ballistic_conductance_1e15_S_m2": {"(001)": 0.259, "(100)": 0.23, "(010)": 0.204, "(110)": 0.208, "(101)": 0.257, "(011)": 0.215, "(111)": 0.218}}, "PBEsol": {"rho_lambda_1e-16_ohm_m2": {"along a": 31.4, "along b": 36.0, "along c": 24.4, "mean": 29.8}, "mean_speed_1e5_m_s": 2.65, "ballistic_conductance_1e15_S_m2": {"(001)": 0.277, "(100)": 0.237, "(010)": 0.221, "(110)": 0.223, "(101)": 0.27, "(011)": 0.231, "(111)": 0.233}}, "LAK": {"rho_lambda_1e-16_ohm_m2": {"along a": 31.8, "along b": 38.6, "along c": 26.5, "mean": 31.6}, "mean_speed_1e5_m_s": 2.9, "ballistic_conductance_1e15_S_m2": {"(001)": 0.256, "(100)": 0.23, "(010)": 0.205, "(110)": 0.209, "(101)": 0.255, "(011)": 0.216, "(111)": 0.219}}, "HSE06": {"rho_lambda_1e-16_ohm_m2": {"along a": 31.9, "along b": 38.2, "along c": 28.2, "mean": 32.3}, "mean_speed_1e5_m_s": 3.33, "ballistic_conductance_1e15_S_m2": {"(001)": 0.243, "(100)": 0.227, "(010)": 0.205, "(110)": 0.209, "(101)": 0.247, "(011)": 0.214, "(111)": 0.217}}, "r²SCAN with spin–orbit coupling": {"rho_lambda_1e-16_ohm_m2": {"along a": 33.3, "along b": 40.0, "along c": 27.3, "mean": 32.7}, "mean_speed_1e5_m_s": 2.77, "ballistic_conductance_1e15_S_m2": {"(001)": 0.248, "(100)": 0.22, "(010)": 0.198, "(110)": 0.201, "(101)": 0.246, "(011)": 0.209, "(111)": 0.211}}}, "at_0_K": {"Hall_coefficient_1e-10_m3_C": {"r²SCAN": {"equal_mean_free_paths": {"field along a": 4.88, "field along b": -16.9, "field along c": 7.76, "mean": -1.42}, "equal_relaxation_times": {"field along a": -7.02, "field along b": -34.1, "field along c": 8.43, "mean": -10.9}}}, "largest_change_of_a_component_with_finer_meshes_and_sheets_in_r²SCAN": {"equal_mean_free_paths": {"1e-10_m3_C": 0.017, "percent_of_the_largest_component": 0.1}, "equal_relaxation_times": {"1e-10_m3_C": 0.094, "percent_of_the_largest_component": 0.3}}}, "copper_calculated_likewise": {"Hall_coefficient_at_295_K_1e-10_m3_C": {"with_the_phonons'_scattering": {"r²SCAN": -0.399, "PBEsol": -0.389, "RPBE": -0.477}, "equal_mean_free_paths": {"r²SCAN": -0.357, "PBEsol": -0.358, "LAK": -0.35, "HSE06": -0.375}, "equal_relaxation_times": {"r²SCAN": -0.452, "PBEsol": -0.453, "LAK": -0.444, "HSE06": -0.472}}, "transverse_magnetoresistance_at_100_T_nm_percent": {"r²SCAN": 0.027, "PBEsol": 0.027, "LAK": 0.027, "HSE06": 0.028}}, "structure_in_r²SCAN": {"conventional_cell": {"lengths_A": [10.5895, 3.764, 10.1431], "angles_deg": [90.0, 90.0, 90.0]}, "primitive_vectors_A": [[10.5895, 0.0, 0.0], [0.0, 3.764, 0.0], [0.0, 0.0, 10.1431]], "fractional_sites": [["Zr", 0.0442, 0.25, 0.1256], ["Zr", 0.4558, 0.75, 0.6256], ["Zr", 0.9558, 0.75, 0.8744], ["Zr", 0.5442, 0.25, 0.3744], ["Zr", 0.2155, 0.25, 0.7965], ["Zr", 0.2845, 0.75, 0.2965], ["Zr", 0.7845, 0.75, 0.2035], ["Zr", 0.7155, 0.25, 0.7035], ["Zr", 0.3751, 0.25, 0.0677], ["Zr", 0.1249, 0.75, 0.5677], ["Zr", 0.6249, 0.75, 0.9323], ["Zr", 0.8751, 0.25, 0.4323], ["As", 0.3061, 0.25, 0.5011], ["As", 0.1939, 0.75, 0.0011], ["As", 0.6939, 0.75, 0.4989], ["As", 0.8061, 0.25, 0.9989], ["As", 0.4725, 0.25, 0.8211], ["As", 0.0275, 0.75, 0.3211], ["As", 0.5275, 0.75, 0.1789], ["As", 0.9725, 0.25, 0.6789]]}, "notes_on_the_results": {"doubts": ["For a field along at least one axis, the Hall coefficient's sign depends on the scattering.", "In r²SCAN its bands' parts of the mean Hall coefficient for equal paths nearly cancel, so unequal scattering could change even its sign."]}, "run_times": ["r²SCAN relaxation of the crystal, with a search for lower electronic states, in our DFT code (20 atoms): 255 s on 32 vCPUs (AMD EPYC).", "r²SCAN Fermi sheets at 295 K, with their orbits in a magnetic field, in our DFT code, in which at least one calculation stopped for want of memory: 235 s on 16 vCPUs (Intel Xeon).", "r²SCAN Fermi sheets at 295 K, with their orbits in a magnetic field, in our DFT code (20 atoms): 141 s on 16 vCPUs (Intel Xeon).", "r²SCAN Fermi sheets at 0 K, with their orbits in a magnetic field, in our DFT code, 2 runs (20 atoms): 46 to 345 s each on 16 vCPUs (AMD EPYC, Intel Xeon).", "PBEsol Fermi sheets at 295 K, with their orbits in a magnetic field, in our DFT code, in which at least one calculation stopped for want of memory: 176 s on 16 vCPUs (AMD EPYC).", "PBEsol Fermi sheets at 295 K, with their orbits in a magnetic field, in our DFT code (20 atoms): 87 s on 16 vCPUs (Intel Xeon).", "LAK Fermi sheets at 295 K, with their orbits in a magnetic field, in our DFT code, in which at least one calculation stopped for want of memory: 331 s on 16 vCPUs (Intel Xeon).", "LAK Fermi sheets at 295 K, with their orbits in a magnetic field, in our DFT code (20 atoms): 284 s on 16 vCPUs (Intel Xeon).", "HSE06 Fermi sheets at 295 K, with their orbits in a magnetic field, in our DFT code, in which at least one calculation stopped for want of memory: 403 s on 16 vCPUs (Intel Xeon).", "HSE06 Fermi sheets at 295 K, with their orbits in a magnetic field, in our DFT code (20 atoms): 136 s on 16 vCPUs (AMD EPYC).", "r²SCAN with spin–orbit coupling Fermi sheets at 295 K, with their orbits in a magnetic field, in our DFT code, in which at least one calculation stopped for want of memory: 425 s on 16 vCPUs (AMD EPYC).", "r²SCAN with spin–orbit coupling Fermi sheets at 295 K, with their orbits in a magnetic field, in our DFT code (20 atoms): 236 s on 16 vCPUs (AMD EPYC).", "r²SCAN Fermi sheets at 295 K, for the sum over their triangles, in our DFT code (20 atoms): 414 s on 16 vCPUs (AMD EPYC).", "PBEsol Fermi sheets at 295 K, for the sum over their triangles, in our DFT code, 2 runs (20 atoms): 76 to 445 s each on 16 vCPUs (AMD EPYC).", "LAK Fermi sheets at 295 K, for the sum over their triangles, in our DFT code (20 atoms): 107 s on 16 vCPUs (AMD EPYC).", "HSE06 Fermi sheets at 295 K, for the sum over their triangles, in our DFT code, 2 runs (20 atoms): 193 to 897 s each on 16 vCPUs (AMD EPYC, Intel Xeon).", "r²SCAN with spin–orbit coupling Fermi sheets at 295 K, for the sum over their triangles, in our DFT code, in which at least one calculation stopped for want of memory: 244 s on 16 vCPUs (AMD EPYC).", "r²SCAN with spin–orbit coupling Fermi sheets at 295 K, for the sum over their triangles, in our DFT code (20 atoms): 181 s on 32 vCPUs (AMD EPYC)."]}